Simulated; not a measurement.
{"formula": "ZnGeP2", "space_group": "I-42d", "property": "relaxed structure and ground state", "method": {"name": "PBE0", "program": "dft", "in_general": "The crystal is relaxed with density functional theory in a plane-wave PAW code, using PBE0, a hybrid functional with a quarter of exact exchange, with spin. DFT starts from a learned potential's guess (PET-MAD or PET-OMat) where that lies near the starting structure, and from the starting structure too where the guess goes far. A few collinear magnetic orders are tried wherever a moment survives, and the relaxation keeps the starting symmetry unless such an order lowers it. All this is at 0 K, for perfectly ordered crystals, without zero-point energy, spin–orbit coupling, a Hubbard U or long-range dispersion forces. Here r²SCAN relaxes each crystal first and searches its magnetic orders. PBE0 then relaxes it again on a coarser k-mesh, and its energy is corrected to the usual mesh by the change that r²SCAN shows between the two. In HSE06, where we tested it, that leaves an error of about 2 meV per atom in an insulator, and up to 20 in a metal. Where both functionals give a crystal no moments and a gap of over 0.15 eV, and r²SCAN shows that the coarser mesh displaces its structure, that is corrected in the same way."}, "structure": {"cell": {"a": 5.47, "c": 10.725}, "sites": [["Zn", "4a", 0, 0, 0], ["Ge", "4b", 0, 0, 0.5], ["P", "8d", 0.2574, 0.25, 0.125]], "relaxed_in": "PBE0", "starting_structure": "a measured one from the Crystallography Open Database", "before_relaxation": {"space_group": "I-42d", "cell": {"a": 5.46, "c": 10.76}, "sites": [["Zn", "4a", 0, 0, 0], ["Ge", "4b", 0, 0, 0.5], ["P", "8d", 0.264, 0.25, 0.125]]}}, "values": {"volume_Å3_per_atom": 20.06, "density_g_per_cm3": 4.14, "formation_energy_eV_per_atom": -0.287, "band_gap_eV": 2.58, "least_direct_gap_eV": 2.71, "magnetic_order": "none"}, "measured": ["Measured at an unlisted temperature: a = 5.460 Å and c = 10.760 Å (Pfister, Acta Crystallographica 11, 221, 1958; COD 2310649). The relaxed volume is the same. In the measured cell, the relaxed fractional coordinates put every atom within 0.04 Å of its measured place."], "notes_on_the_results": {"notes": ["Relaxed ZnGeP₂: space group I-42d, 8 atoms in the primitive cell, 20.06 Å³ per atom, 4.14 g/cm³", "Neighbours: Zn has 4 P at 2.38 Å [ZnP₄ tetrahedron]. Ge has 4 P at 2.33 Å [GeP₄ tetrahedron]. P has 2 Ge at 2.33 Å and 2 Zn at 2.38 Å. The shortest Zn–Zn distance is 3.83 Å, Zn–Ge 3.83 Å and Ge–Ge 3.83 Å.", "Formation energy: −0.287 eV per atom, from hcp Zn (space group P6_3/mmc), Ge (space group Fd-3m) and black P (space group Cmce; measured enthalpies start from red P or else from white P, which lies higher).", "Magnetism: no moments.", "r²SCAN had relaxed the crystal to 19.89 Å³ per atom.", "Band gap (PBE0): 2.58 eV, indirect, from Γ to a point near k = (0.14, 0, 1). The least direct gap is 2.71 eV, at Γ. On this structure r²SCAN's gap is 1.47 eV, and its least direct gap is 1.64 eV. Here k is in the reciprocal axes of the conventional cell."]}, "run_times": {"this_calculation": ["r²SCAN single point, 4 runs (8 atoms): from 3 s (32 k-points) to 15 s (75 k-points, spin-polarised) on 4 vCPUs (Intel Xeon), summing to 33 s.", "r²SCAN relaxation (8 atoms, 75 k-points, 4 steps): 15 s on 4 vCPUs (Intel Xeon).", "PBE0 relaxation (8 atoms, 32 k-points, 4 steps): 4.8 min on 16 vCPUs (Intel Xeon).", "r²SCAN single point with band energies, 2 runs (8 atoms, 75 k-points): 7 s (bands at 29 k-points) and 11 s (bands at 62 k-points) on 4 vCPUs (Intel Xeon).", "PBE0 single point with band energies (8 atoms, 5×5×5 k-mesh, bands at 4 k-points): 73 s on 16 vCPUs (Intel Xeon).", "Together these used 1.7 vCPU-hours."]}}